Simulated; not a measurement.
{"formula": "Ba6SnNb4O18", "space_group": "R-3m", "property": "point defect", "of": {"defect": "interstitial H"}, "method": {"name": "r²SCAN supercell at one k-point, searched from several starting structures in PBEsol, corrected for its size, and set against HSE06's band edges", "program": "VASP 6.6.1, with our DFT code for the band edges and the permittivity, and pydefect 0.10.1 for the correction"}, "notes": ["Charges from +1 to −1 were calculated, in a supercell of 87 atoms whose images lie 10.1 Å apart. There, at one mean-value k-point, away from Γ, VASP relaxed eleven defect structures with PBEsol, and then, with r²SCAN, the best at each charge that the defect held. A relaxation stops, often at its first step in the second functional, once it is predicted to gain under 4 meV more in the first or 8 meV in the second, and that gain is counted. One that runs out of steps may have up to 50 meV left. The size correction (after Kumagai and Oba) uses a static permittivity of 20 to 37 by axis.", "Only its likeliest places were calculated, so a lower one may have been missed. Only the nearest neighbours are listed, so longer bonds may be left out. In such a compound of Nb, HSE06's gap may be too wide as well as too narrow, and the levels' depths err with it. The edges' error also passes into the formation energies of charged states, and of those with a shallow or localised carrier.", "The remaining notes are on the crystal's structure and ground state.", "In a wide-gap oxide of Ti, V, Nb, Ta, Mo or W, the gap in r²SCAN is typically 0 to 15% below the measured edge of absorption, by our tests."], "caution": "Some of these results are doubtful; see the notes after them.", "values": {"host_band_gap_eV": 4.76, "stable_charges": [1, 0, -1], "transition_levels": [{"charges": "+1/0", "above_valence_band_eV": 3.98, "below_conduction_band_eV": 0.78, "kind": "electron localised at the defect"}, {"charges": "0/-1", "above_valence_band_eV": null, "below_conduction_band_eV": null}], "formation_energy_with_fermi_level_at_valence_band_top_eV": {"+1": -2.34, "0": 1.65, "-1": 6.26}, "formation_energy_with_fermi_level_in_mid_gap_eV": 0.05, "growth_for_these_energies": {"favours_the_defect": "most", "chemical_potentials_from_elements_at_0_K_eV": {"H": -0.71}, "in_equilibrium_with": ["H₂ gas at 1000 K and 1 bar"]}, "unpaired_electrons": {"+1": 0, "0": 1, "-1": 0}, "capture_of_a_carrier": {"charge_before": 0, "captures": "hole", "zero_phonon_line_eV": 3.98, "relaxation_energy_eV": 0.56, "mean_phonon_energy_meV": 86, "huang_rhys_factor": 6.5, "classical_barrier_to_nonradiative_capture_eV": 5.26, "emission_peak_if_radiative_eV": 3.43, "emission_width_at_300_K_eV": 0.54}}, "structure": {"cell": {"a": 5.816, "c": 42.607}, "sites": [["Ba", "6c", 0, 0, 0.086], ["Ba", "6c", 0, 0, 0.1864], ["Ba", "6c", 0, 0, 0.3614], ["Sn", "3a", 0, 0, 0], ["Nb", "6c", 0, 0, 0.2762], ["Nb", "6c", 0, 0, 0.4492], ["O", "18h", 0.1635, 0.8365, 0.6944], ["O", "18h", 0.1636, 0.8364, 0.2521], ["O", "18h", 0.1634, 0.8366, 0.5313]], "relaxed_in": "r²SCAN", "starting_structure": "a calculated one from the Materials Cloud three-dimensional crystals database, as copied in the data set Massive Atomic Diversity"}, "ground_state": {"method": "r²SCAN", "program": "our DFT code", "energy_above_hull_meV_per_atom": 0, "magnetic_order": "none"}, "notes_on_the_results": {"notes": ["Aligned by the mean electrostatic potential, HSE06's valence-band top lies 0.74 eV below r²SCAN's, and its conduction-band bottom 0.31 eV above r²SCAN's, whose gap is 3.72 eV with the supercell's settings. These values leave out spin–orbit coupling, which narrows the ground state's gap by 0.02 eV. Unless it is said below, a deep level stays put while those edges move, so its depth changes by that edge's shift.", "At the level (+1/0) the electron is localised on and around one Nb (one with 6 O neighbours). Its energy is taken from the orbital that it fills, in the distorted cell with that orbital empty, since r²SCAN would spread it out, and moves with the conduction-band bottom from r²SCAN to HSE06. The level (0/−1) isn't settled, since if the localised electron comes out too deep, it comes out too near the conduction band. The crossing (+1/−1) doesn't depend on that, and lies 4.30 eV above the valence-band top.", "At a charge of +1, it has 1 O at 1.01 Å. At a charge of −1, it has 1 Nb at 1.71 Å, 2 O at 2.04 Å and 2 Ba at 2.44 to 2.54 Å. At a charge of 0 the defect has the localised electron. 45% of its orbital is on one Nb, with 32% in all on two more Nb nearby. The first Nb's 6 bonds to O, of 1.85 to 2.23 Å, change by between −0.01 and +0.05 Å.", "At a charge of 0 the defect can capture a hole from the valence-band top, which frees 3.98 eV. The atoms then move, by 1.7 amu^½ Å in mass-weighted distance, and give 0.56 eV to phonons, so the emission peaks at 3.43 eV. Of that relaxation, 0.26 eV is the correction for the cell's size, mostly for the ions' polarisation beyond it. The motion and its forces are only those within the cell. By the forces that set off that motion, the phonons' mean energy is 86 meV, and so the Huang–Rhys factor is 6.5. That makes the band 0.52 eV wide at half its height in the cold, and 0.54 eV at 300 K. The two states' parabolas cross 5.3 eV up, which is the classical barrier to capture without light. Any error in HSE06's gap passes into these energies. Stiff modes rule the phonons' mean energy, so the Huang–Rhys factor is a lower bound. The hole is taken from its band's edge, though by this method it first traps itself in this crystal, by 0.61 eV, which would lower the zero-phonon line by as much. In our tests in GaN, this method's emission peaks were 0.15 to 0.9 eV too low.", "By this method an electron also traps itself in the perfect crystal, by 0.57 eV, so no more than the rest of its depth binds it to the defect.", "These numbers aren't settled, and are only for information. Counted from the valence-band top, the runs put the level (0/−1) at 4.61 eV.", "H₂ is taken as no richer than at 1000 K and 1 bar, and all else is at 0 K. Steam and hydrogen's other gaseous compounds are counted only as solids at 0 K, so in a crystal that hydrogen reduces easily the true formation energy is higher. With the Fermi level less than 2.34 eV above the valence-band top its energy is below zero, so it would form until it had pushed the Fermi level back."], "on_the_method": {"known_error": "This sort of defect wasn't checked systematically, but donors' levels deeper than 0.1 eV were 0.4 eV from measured ones on average, and anion vacancies' 0.6 eV; formation energies were 0.5 eV off for Schottky and Frenkel pairs, nearly all in halides, and a like calculation of neutral oxygen vacancies was 0.8 eV off."}}, "run_times": {"this_property": ["Our DFT code, r²SCAN single point (29 atoms, 32 k-points): 14 s on 4 vCPUs (AMD EPYC).", "Our DFT code, HSE06 single point with band energies (29 atoms, 16 k-points, bands at 5 k-points): 3.0 min on 16 vCPUs (AMD EPYC).", "Our DFT code, r²SCAN single point with band energies (29 atoms, 50 k-points, bands at 4 k-points): 18 s on 4 vCPUs (AMD EPYC).", "Our DFT code, r²SCAN DFPT Γ-point phonons, permittivity and Born charges with their ground state (29 atoms, 32 k-points, further k-points of its own for the field's response): 1.8 min on 16 vCPUs (AMD EPYC).", "pydefect, finite-size charge corrections, 16 runs: 2 to 4 s each on 4 vCPUs, summing to 45 s.", "Its runs, timed or not, include those on the perfect crystal, and any on an element, but not those behind its hull of competing phases."]}}